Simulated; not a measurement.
{"formula": "NH4CuCl3", "space_group": "P-4m2", "property": "orbital make-up of the electronic states", "method": {"name": "r²SCAN+U (U = 3 eV on Cu), with Löwdin's projections of the states", "program": "our DFT code", "known_error": "In our tests on eleven compounds of Cr to Ni, VASP's U, which acts on other orbitals than our DFT code's, gave the d states 1 to 9 points more of the valence edge, in one made the lowest empty state another band's, and moved the d states' centre up by up to 0.4 eV and the anion's p down by up to 0.6 in the five where those were compared, while another choice of orbitals often changes a share by 10 to 60% of itself."}, "notes": ["Our DFT code projects the states on free atoms' orbitals, made orthogonal by Löwdin's method, and our own script averages over energy, so counts and shares are approximate.", "A shell's centre is the mean energy of the middle 80% of its filled states, over all its element's atoms, and its marks are the means around their 10% and 90% points. Its count includes its share of the bonds, so a formally empty shell has one too.", "What a shell has below the lowest energy that is counted, as in the 2s bands of N, O and F, is left out, so its count can be short.", "Energies are from the Fermi level, and states are counted down to −12 eV. A shell may have gaps between its marks, so its centre is a mean and needn't be a level. Weight in a distant band can pull a mark far out, and the centre too.", "The U lowers the filled states of the shell that it acts on and raises the empty ones, so these figures depend on its size.", "Densities of states are of both spins, and are converged to about 5%, except beside narrow peaks and in dips. Those at the Fermi level are averaged over about 0.1 eV, so beside a steep edge they take in its tail.", "The rest of the states lies in shells that aren't named, such as most elements' outer s, or in no orbital, as between the atoms. Most metals' empty p shells aren't projected on, so their neighbours' counts and shares take in part of that weight.", "The remaining notes are on the crystal's structure and ground state.", "r²SCAN+U can choose the wrong magnetic order, or give one to a crystal that really has none."], "caution": "The crystal's structure or ground state is in some doubt; see the notes after the results.", "structure": {"cell": {"a": 4.932, "c": 4.678}, "sites": [["N", "1a", 0, 0, 0], ["H", "4j", 0.1694, 0, 0.1275], ["Cu", "1c", 0.5, 0.5, 0.5], ["Cl", "1b", 0.5, 0.5, 0], ["Cl", "2g", 0, 0.5, 0.5081]], "relaxed_in": "r²SCAN+U (U = 3 eV on Cu)", "starting_structure": "a calculated one from the Alexandria database"}, "values": {"filled_shells": {"N 2p": {"electrons_per_atom": 4.2, "centre_eV": -7.99, "lower_mark_eV": -8.1, "upper_mark_eV": -7.4}, "H 1s": {"electrons_per_atom": 0.5, "centre_eV": -7.99, "lower_mark_eV": -8.1, "upper_mark_eV": -7.3}, "Cu 3d": {"electrons_per_atom": 9.5, "centre_eV": -3.21, "lower_mark_eV": -4.3, "upper_mark_eV": -1.5}, "Cl 3p": {"electrons_per_atom": 5.6, "centre_eV": -2.19, "lower_mark_eV": -4.4, "upper_mark_eV": -0.9}}, "states_at_the_fermi_level_per_eV_per_atom": 0.12, "mean_states_per_eV_per_atom_in_ranges_from_the_fermi_level": {"−1.5 to 0 eV": 0.52, "−0.3 to 0 eV": 0.12, "0 to 0.3 eV": 0.14, "0 to 1.5 eV": 0.074}, "shares_at_the_fermi_level_percent": {"Cl 3p": 58, "Cu 3d": 39, "the rest": 3}, "states_at_the_fermi_level_per_eV_per_atom_of_its_element": {"N 2p": 0.001, "H 1s": 0.0, "Cu 3d": 0.43, "Cl 3p": 0.22}}, "ground_state": {"method": "r²SCAN+U", "program": "our DFT code", "energy_above_hull_meV_per_atom": 32, "magnetic_order": "antiferromagnetic"}, "notes_on_the_results": {"notes": ["Within 1.5 eV of the Fermi level the density of states, per eV and atom and averaged over about 0.1 eV, is highest (1.04) at −1.40 eV. It stays above half of that from −2.28 to −0.78 eV, which reaches beyond those 1.5 eV. Within 1.5 eV of the Fermi level it is lowest (0.000) at the upper end of that range.", "The remaining notes are on the crystal's structure and ground state.", "The electrons with a U may settle in several states, and this is the lowest that a search found in this cell.", "The crystal comes out as a metal with its U, which suits insulators: a U favours moments, and an order of charges or orbitals that would open a gap can be missed."]}, "run_times": {"this_property": ["Our DFT code, r²SCAN+U single point with density of states (18 atoms, 196 k-points, 1,183-point k-mesh for the density of states, spin-polarised): 35 s on 16 vCPUs (Intel Xeon)."]}}